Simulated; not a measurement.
{"material": "amorphous SiO₂/largely crystalline HfO₂ with an oxide layer of 75% Lu and 25% W", "family": "dipole layers between amorphous silica and largely crystalline hafnia", "design": {"dopant": "W", "codopant": "Lu", "share": 75}, "added_cations_1e14_per_cm2": {"Lu": 5.44, "W": 1.81}, "method": "Learned potentials made this structure. NEP89 quenched the two films, and PET-MAD relaxed them, and then, with every mass set to 25 u, melted the middle of the stack at 5000 K, held it at 3200 K for 4.5 ps, cooled it to 1400 K in 9 ps and then to 100 K, and relaxed it. r²SCAN at 500 eV (PAW, Γ point, dipole correction) then relaxed it for up to 12 steps, towards 0.12 eV/Å. Atoms tagged 0 stayed where the potentials put them, and those tagged 2 moved as one body. The undoped stacks' and crystalline oxides' values were calculated beforehand in the DFT code, with the same PAW files. A threshold shift is the vacuum step of a blank, which is the same stack with a layer of HfO₂, less this stack's.", "check_against_measurements": "This method missed its check: for six elements, differences between mean shifts were 0.32 V off, where 0.25 was allowed and predicting no change gives 0.44. That supports a large change's direction, and not its size. The other quantities are unchecked. No measured shift was compared for Lu. No measured shift was compared for W.", "limits": "There is no silicon channel, gate metal or fixed charge, and the layer was put at the interface by hand. The potentials have no explicit long-range electrostatics. PET-MAD's energies favour large dipoles more than r²SCAN's do, so it probably exaggerates differences between layers. The slab's free faces can set its gap. The melt's height is fixed by an assumed volume for each oxide, which the added thickness mostly repeats.", "note": "This is one small glass. Its step scatters from glass to glass by 0.6 to 1.2 V, depending on the layer, so only the mean of many is a prediction. A state's shares are as the DFT code divides it among the atoms, and another division would give other shares.", "zero_of_the_shifts": "The blank only adds HfO₂ to HfO₂, which should shift nothing, yet its vacuum step lies 0.26 ± 0.05 V from that of the stack with no layer, for an unknown cause. So the zero of these shifts is unsure by about that much, and those from the blank were mostly more negative than the measured ones. This layer's mean shift is negative from the blank and positive from the stack with no layer, so the calculation doesn't show which way it moves a threshold.", "threshold_shift_of_all_cells_V": {"mean": -0.104, "standard_error": 0.07, "cells": 127, "mean_from_the_stack_with_no_layer": 0.164}, "r2SCAN": {"vacuum_step_hafnia_less_silica_eV": -2.11, "slab_gap_eV": 3.648, "highest_filled_state_shares": {"O": 0.94, "Si": 0.03, "Hf": 0.0, "Lu": 0.02, "W": 0.0}, "lowest_empty_state_shares": {"O": 0.39, "Si": 0.01, "Hf": 0.01, "Lu": 0.03, "W": 0.55}, "threshold_shift_V": 0.759, "largest_force_left_eV_per_angstrom": 0.106, "dopants": {"Lu": {"effective_coordination_number": 5.34, "oxygen_bond_angstrom": 2.205, "share_of_its_oxygens_on_Si": 0.4, "share_of_its_oxygens_on_Hf": 0.67}, "W": {"effective_coordination_number": 4.34, "oxygen_bond_angstrom": 1.811, "share_of_its_oxygens_on_Si": 0.33, "share_of_its_oxygens_on_Hf": 0.44}}, "Si_O_Si_bridges": 42, "oxygens_on_one_Si": 13, "O_O_bonds": 0}, "structure_from_the_learned_potentials": {"cell_angstrom": [10.5, 10.5, 29.0], "elements": "O O O O Si O O Si O Si O Si O O O O O Si Si O O Si Si Si O Si O O O Si O O O Si Si O O O Si O Si O O Si O Si O O Si O O O O O Si O O O O O O Si O Si Si O O O Si O O Si O O Hf O O O O O Hf O Hf Hf O O O Hf Hf O Hf Hf O O Hf Hf O O O O O O O O O Hf O O Hf Hf O O O O O O O Hf O O O Hf Hf Hf O Hf Hf O O O Hf O O O Hf O O O Hf O Hf O Hf O O Lu Lu Lu O O Lu O O O O O O O O O Lu O W O O W Lu", "tags": "11101010110011101010101001111111010100000111000000000001100111001111000111221212221211212222211111112212122121221211212111211122221221122111212211111111111111111111111", "positions_angstrom": [[2.631, 5.3, 11.397], [7.699, 7.741, 9.867], [10.09, 3.519, 11.413], [5.884, 2.443, 5.354], [2.435, 0.673, 13.022], [0.564, 1.267, 5.269], [0.789, 0.217, 15.661], [8.22, 1.629, 8.154], [8.852, 5.877, 9.085], [2.99, 6.014, 10.026], [4.979, 0.571, 7.119], [3.121, 4.092, 7.536], [7.783, 3.478, 15.428], [0.622, 9.38, 9.742], [9.944, 0.832, 11.376], [8.508, 2.124, 5.114], [5.517, 8.868, 14.126], [9.2, 8.319, 5.731], [1.65, 8.449, 8.864], [8.0, 7.351, 5.125], [5.393, 0.746, 9.79], [5.835, 0.018, 8.372], [0.368, 1.599, 14.952], [1.862, 1.843, 8.631], [3.276, 1.653, 5.485], [4.388, 8.03, 8.797], [8.486, 2.126, 9.661], [3.256, 4.904, 8.898], [9.397, 6.379, 11.664], [9.558, 7.62, 12.766], [7.06, 5.387, 11.252], [1.712, 6.97, 9.572], [7.012, 6.582, 7.402], [8.169, 6.244, 10.535], [3.934, 6.487, 6.024], [3.152, 9.069, 9.025], [9.583, 1.3, 7.351], [5.411, 6.386, 5.329], [4.66, 1.943, 6.304], [0.157, 7.94, 5.082], [6.974, 6.236, 5.801], [1.676, 10.135, 12.065], [3.069, 1.81, 9.685], [9.866, 2.213, 10.538], [1.915, 0.639, 7.539], [9.534, 1.0, 5.747], [1.792, 3.168, 7.668], [2.84, 7.321, 5.164], [8.152, 7.243, 8.362], [7.395, 0.229, 7.966], [2.162, 9.77, 5.278], [4.149, 7.168, 7.465], [7.429, 4.682, 5.482], [3.195, 5.057, 6.249], [1.643, 8.293, 5.661], [6.929, 2.339, 13.219], [4.328, 6.98, 10.037], [9.048, 9.944, 5.48], [7.467, 2.858, 7.396], [1.409, 1.814, 13.647], [5.037, 3.092, 11.072], [7.828, 2.089, 14.556], [4.41, 3.12, 7.393], [1.981, 0.748, 5.894], [4.37, 1.732, 10.631], [0.554, 1.958, 9.49], [5.694, 8.928, 8.57], [3.783, 1.204, 12.178], [7.337, 3.072, 5.788], [9.196, 7.953, 7.334], [1.437, 8.235, 7.258], [0.272, 9.966, 11.241], [3.926, 8.532, 20.102], [0.435, 8.564, 20.191], [2.249, 0.443, 23.49], [0.496, 6.842, 23.914], [6.922, 0.917, 15.296], [2.252, 9.69, 21.906], [4.497, 0.542, 19.358], [5.75, 9.697, 21.903], [9.248, 0.444, 23.488], [5.749, 7.17, 22.103], [0.602, 2.235, 18.283], [5.749, 0.447, 23.487], [0.565, 5.766, 20.099], [4.671, 6.082, 16.738], [5.749, 1.92, 22.097], [3.976, 2.105, 18.241], [7.5, 8.284, 22.386], [7.5, 4.401, 23.86], [5.749, 5.696, 23.491], [0.501, 3.029, 22.388], [4.0, 4.4, 23.863], [0.038, 0.587, 19.28], [7.674, 7.081, 18.06], [5.796, 4.42, 19.788], [9.252, 8.412, 18.189], [2.149, 8.097, 15.242], [9.375, 3.303, 18.164], [2.325, 3.386, 18.255], [0.499, 4.399, 23.86], [9.25, 7.165, 22.094], [7.518, 3.318, 20.301], [7.502, 6.844, 23.913], [4.254, 5.771, 19.639], [7.5, 3.034, 22.386], [2.249, 7.162, 22.1], [2.227, 6.156, 18.263], [3.998, 8.282, 22.39], [9.227, 4.497, 19.819], [7.5, 9.651, 23.861], [0.498, 9.649, 23.857], [0.508, 3.216, 20.166], [2.249, 1.912, 22.099], [4.951, 3.582, 14.576], [4.036, 3.205, 20.201], [3.997, 6.842, 23.918], [5.812, 4.647, 16.067], [9.25, 1.915, 22.099], [7.491, 5.682, 16.646], [2.268, 0.862, 17.916], [2.388, 4.77, 19.77], [3.999, 3.033, 22.388], [9.088, 9.747, 19.67], [7.308, 8.287, 16.054], [3.909, 7.333, 18.087], [2.249, 5.693, 23.492], [5.749, 4.448, 21.905], [3.999, 1.592, 23.914], [4.001, 9.651, 23.863], [2.626, 9.998, 16.289], [7.498, 1.594, 23.912], [9.247, 9.693, 21.903], [5.469, 3.554, 17.856], [5.761, 9.525, 19.85], [9.25, 4.442, 21.902], [0.499, 1.59, 23.918], [5.921, 8.069, 18.412], [0.504, 7.168, 18.601], [4.292, 8.995, 16.823], [9.249, 5.695, 23.486], [7.272, 5.766, 19.547], [0.5, 8.279, 22.385], [2.252, 4.441, 21.907], [9.356, 1.616, 14.337], [5.013, 1.499, 14.34], [9.386, 4.557, 16.459], [6.18, 10.064, 16.802], [6.156, 6.009, 14.241], [9.401, 5.865, 18.309], [5.998, 4.157, 12.513], [2.005, 8.658, 17.95], [0.775, 7.235, 12.893], [0.379, 2.753, 16.134], [1.321, 5.177, 14.312], [9.77, 9.016, 12.034], [7.55, 8.522, 20.355], [9.541, 7.239, 14.411], [7.275, 10.46, 18.703], [0.263, 6.458, 16.434], [2.178, 9.941, 19.68], [3.216, 0.126, 14.345], [0.941, 6.871, 14.792], [7.81, 7.933, 12.952], [4.469, 1.122, 16.478], [6.762, 7.713, 14.394], [0.762, 5.069, 12.16]]}, "structure_after_r2SCAN": {"cell_angstrom": [10.5, 10.5, 29.0], "elements": "O O O O Si O O Si O Si O Si O O O O O Si Si O O Si Si Si O Si O O O Si O O O Si Si O O O Si O Si O O Si O Si O O Si O O O O O Si O O O O O O Si O Si Si O O O Si O O Si O O Hf O O O O O Hf O Hf Hf O O O Hf Hf O Hf Hf O O Hf Hf O O O O O O O O O Hf O O Hf Hf O O O O O O O Hf O O O Hf Hf Hf O Hf Hf O O O Hf O O O Hf O O O Hf O Hf O Hf O O Lu Lu Lu O O Lu O O O O O O O O O Lu O W O O W Lu", "tags": "11101010110011101010101001111111010100000111000000000001100111001111000111221212221211212222211111112212122121221211212111211122221221122111212211111111111111111111111", "positions_angstrom": [[2.773, 5.184, 11.346], [7.716, 7.673, 9.889], [9.985, 3.313, 11.544], [5.884, 2.443, 5.354], [2.593, 0.28, 12.829], [0.564, 1.267, 5.269], [1.076, -0.189, 15.651], [8.22, 1.629, 8.154], [8.903, 5.86, 9.004], [3.114, 5.972, 10.02], [4.979, 0.571, 7.119], [3.121, 4.092, 7.536], [8.054, 2.955, 15.143], [0.501, 9.172, 9.665], [9.951, 0.627, 11.276], [8.508, 2.124, 5.114], [5.508, 8.292, 13.923], [9.2, 8.319, 5.731], [1.653, 8.344, 8.856], [8.0, 7.351, 5.125], [5.437, 0.718, 9.782], [5.835, 0.018, 8.372], [0.601, 1.111, 14.813], [1.862, 1.843, 8.631], [3.276, 1.653, 5.485], [4.395, 8.029, 8.795], [8.482, 2.073, 9.676], [3.369, 4.883, 8.881], [9.491, 6.259, 11.551], [9.697, 7.41, 12.743], [7.166, 5.207, 11.139], [1.78, 6.863, 9.56], [7.012, 6.582, 7.402], [8.224, 6.152, 10.468], [3.934, 6.487, 6.024], [3.127, 9.024, 9.052], [9.583, 1.3, 7.351], [5.411, 6.386, 5.329], [4.66, 1.943, 6.304], [0.157, 7.94, 5.082], [6.974, 6.236, 5.801], [1.785, 9.887, 11.786], [3.084, 1.796, 9.669], [9.851, 2.066, 10.563], [1.915, 0.639, 7.539], [9.534, 1.0, 5.747], [1.792, 3.168, 7.668], [2.84, 7.321, 5.164], [8.152, 7.243, 8.362], [7.395, 0.229, 7.966], [2.162, 9.77, 5.278], [4.149, 7.168, 7.465], [7.429, 4.682, 5.482], [3.195, 5.057, 6.249], [1.643, 8.293, 5.661], [7.205, 1.77, 12.962], [4.4, 6.987, 10.041], [9.048, 9.944, 5.48], [7.467, 2.858, 7.396], [1.593, 1.371, 13.522], [5.056, 2.998, 11.09], [8.065, 1.532, 14.322], [4.41, 3.12, 7.393], [1.981, 0.748, 5.894], [4.392, 1.664, 10.588], [0.582, 2.001, 9.536], [5.694, 8.93, 8.566], [3.905, 0.935, 12.047], [7.337, 3.072, 5.788], [9.196, 7.953, 7.334], [1.437, 8.235, 7.258], [0.276, 9.765, 11.17], [4.222, 8.005, 19.842], [0.731, 7.857, 19.944], [2.555, -0.251, 23.218], [0.802, 6.148, 23.642], [7.118, 0.42, 15.092], [2.558, 8.996, 21.634], [5.296, -0.051, 18.691], [6.056, 9.003, 21.63], [9.554, -0.25, 23.216], [6.055, 6.476, 21.831], [0.901, 1.593, 18.02], [6.055, -0.247, 23.215], [0.851, 5.067, 19.821], [4.926, 5.534, 16.475], [6.055, 1.226, 21.825], [4.294, 1.524, 17.955], [7.806, 7.59, 22.114], [7.806, 3.708, 23.587], [6.055, 5.003, 23.219], [0.807, 2.336, 22.116], [4.306, 3.707, 23.591], [0.354, -0.085, 19.013], [7.97, 6.507, 17.822], [6.096, 3.783, 19.522], [9.601, 7.758, 17.897], [2.434, 7.598, 15.031], [9.654, 2.66, 17.914], [2.602, 2.771, 17.962], [0.805, 3.706, 23.587], [9.556, 6.471, 21.821], [7.803, 2.644, 20.042], [7.808, 6.15, 23.641], [4.539, 5.106, 19.427], [7.806, 2.34, 22.113], [2.555, 6.469, 21.828], [2.544, 5.516, 18.033], [4.304, 7.588, 22.118], [9.488, 3.839, 19.542], [7.806, 8.958, 23.589], [0.804, 8.955, 23.585], [0.825, 2.516, 19.896], [2.555, 1.219, 21.826], [5.254, 3.043, 14.363], [4.345, 2.481, 19.916], [4.303, 6.148, 23.646], [6.091, 4.115, 15.822], [9.556, 1.222, 21.827], [7.774, 5.162, 16.373], [2.656, 0.225, 17.842], [2.672, 4.105, 19.501], [4.305, 2.339, 22.116], [9.417, 9.072, 19.393], [7.39, 7.819, 15.907], [4.18, 6.751, 17.842], [2.555, 4.999, 23.22], [6.055, 3.754, 21.632], [4.304, 0.899, 23.642], [4.306, 8.957, 23.591], [2.943, 9.456, 16.049], [7.804, 0.9, 23.64], [9.553, 8.999, 21.631], [5.763, 2.985, 17.571], [6.121, 8.839, 19.587], [9.556, 3.748, 21.63], [0.805, 0.897, 23.645], [6.171, 7.333, 18.25], [0.801, 6.49, 18.324], [4.578, 8.461, 16.658], [9.555, 5.002, 23.214], [7.58, 5.084, 19.268], [0.806, 7.585, 22.113], [2.557, 3.748, 21.635], [9.587, 1.0, 14.229], [5.235, 0.977, 14.035], [9.672, 3.984, 16.215], [6.38, 9.694, 16.695], [6.386, 5.478, 14.038], [9.67, 5.232, 18.058], [6.389, 3.758, 12.411], [2.268, 8.016, 17.69], [0.918, 6.996, 12.742], [0.651, 2.316, 15.913], [1.453, 4.785, 13.956], [9.885, 8.877, 12.153], [7.884, 7.801, 20.074], [9.785, 6.962, 14.368], [7.737, 9.734, 18.454], [0.577, 5.86, 16.204], [2.345, 9.247, 19.435], [3.378, -0.409, 14.066], [1.155, 6.447, 14.572], [7.957, 7.638, 12.957], [4.605, 0.584, 16.124], [6.816, 7.242, 14.272], [0.825, 4.911, 11.862]]}, "run_times": ["melt and quench of 2 cells with the learned potential PET-MAD, 64 runs (167 atoms): 3,317 to 6,830 s each on 4 vCPUs (AMD EPYC).", "r²SCAN relaxation, 128 runs (167 atoms): 148 to 882 s each on 16 vCPUs (AMD EPYC, Intel Xeon).", "HSE06 single point, 4 runs (167 atoms): 535 to 853 s each on 16 vCPUs (AMD EPYC, Intel Xeon)."]}